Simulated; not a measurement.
{"formula": "CsTlSc2Br8", "space_group": "R-3", "property": "relaxed structure and formation energy", "method": {"name": "r²SCAN+rVV10", "program": "our DFT code"}, "notes": ["A learned potential took the relaxation's first steps, and DFT finished it. No distortion of lower symmetry was looked for, except any that an order of spins or orbitals brings, so the crystal may be unstable against one.", "The values with spin–orbit coupling rest on a further run, with no atom moved. All the others leave it out. In our tests on six compounds, our DFT code and VASP differed by 0.01 eV per atom on average in the coupling's effect on the formation energy.", "The hull is built from a list of measured and predicted phases of these elements, in the same method. Most of those were relaxed by a learned potential and then loosely by DFT, which in a few left the potential's cell as it was.", "In our tests the cohesive energies of 22 transition metals missed by 0.4 eV per atom on average, and a compound carries its elements' errors in proportion.", "Without spin–orbit coupling, which lowers free atoms of Tl, Pb, Bi and Po, the cohesive energy is too high.", "A label such as Br1 counts that element's sites, in the structure's order.", "The formation energy is relative to bcc Cs, hcp Tl, hcp Sc (ferromagnetic in r²SCAN+rVV10, unlike the real metal; the moments lower that metal by about 40 meV per Sc atom) and solid Br₂.", "Our list of phases has no other structure of this formula, so none was compared.", "The gap of a halide in r²SCAN+rVV10 is typically 25 to 35% too narrow, by our tests."], "structure": {"cell": {"a": 7.269, "c": 29.23}, "sites": [["Cs", "3a", 0, 0, 0], ["Tl", "3b", 0, 0, 0.5], ["Sc", "6c", 0, 0, 0.2548], ["Br", "6c", 0, 0, 0.3396], ["Br", "18f", 0.0153, 0.3869, 0.5614]], "relaxed_in": "r²SCAN+rVV10", "before_relaxation": {"source": "a calculated one from the Alexandria database", "space_group": "R-3", "cell": {"a": 7.465, "c": 31.323}, "sites": [["Cs", "3a", 0, 0, 0], ["Tl", "3b", 0, 0, 0.5], ["Sc", "6c", 0, 0, 0.2535], ["Br", "6c", 0, 0, 0.3329], ["Br", "18f", 0.005, 0.3729, 0.5625]]}}, "values": {"formation_energy_eV_per_atom": -1.723, "energy_above_hull_meV_per_atom": 120, "cohesive_energy_eV_per_atom": 3.67, "band_gap_eV": 3.88, "gap_is_direct": false, "least_direct_gap_eV": 3.97, "density_g_per_cm3": 3.97, "volume_Å3_per_atom": 37.16, "magnetic_order": "none", "formation_energy_with_spin_orbit_eV_per_atom": -1.705, "band_gap_with_spin_orbit_eV": 3.8, "least_direct_gap_with_spin_orbit_eV": 3.89, "dimensions_of_bonding": 3, "is_polar": false, "nearest_neighbours_Å": {"Sc–Br": 2.48, "Tl–Br": 3.29, "Cs–Br": 3.77}, "neighbours": {"Cs": "12 Br (6 at 3.77 and 6 at 4.20 Å) [CsBr₁₂ cuboctahedron]", "Tl": "6 Br at 3.29 Å [TlBr₆ octahedron, angles 87 to 93°]", "Sc": "4 Br (1 at 2.48 and 3 at 2.49 Å) [ScBr₄ tetrahedron]", "Br1": "1 Sc at 2.48 Å and 3 Cs at 4.20 Å", "Br2": "1 Sc at 2.49 Å, 1 Tl at 3.29 Å (Sc–Br–Tl 116°) and 1 Cs at 3.77 Å"}, "lowest_mixture_of_other_formulas": [{"formula": "Cs3Sc2Br9", "space_group": "P6_3/mmc", "share_of_atoms": 0.389, "formation_energy_eV_per_atom": -2.08, "structure_is_from": "the Materials Project"}, {"formula": "ScBr3", "space_group": "R-3", "share_of_atoms": 0.333, "formation_energy_eV_per_atom": -1.954, "structure_is_by_analogy": true}, {"formula": "Tl3ScBr6", "space_group": "P4_2/m", "share_of_atoms": 0.278, "formation_energy_eV_per_atom": -1.377, "structure_is_by_analogy": true}], "energy_above_that_mixture_meV_per_atom": 120}, "notes_on_the_results": {"notes": ["Through its 6 Br, Tl shares corners with 6 Sc. Through its 4 Br, Sc shares corners with 3 Tl. That count leaves out Cs.", "No moments survive from a start with parallel spins.", "The band gap is indirect, from the zone-boundary point k = (0, 0, 1.5) to the zone-boundary point k = (0, 0.5, 1). The least direct gap lies at a point near k = (0.22, 0.04, 0.62). Here k is in the reciprocal axes of the conventional cell."], "on_the_method": {"known_error": "On compounds with a large volume per atom in our tests, it missed measured formation enthalpies by 0.06 eV per atom and volumes by 1.7% on average. Its competing phases and elements may have used any of our builds. Put on one zero, their energies agreed within 0.13 meV per atom in nine of ten, but about one magnetic run in fifty ended in another state."}}, "run_times": {"relaxation_and_ground_state": ["The learned potential PET-MAD, first guess at the structure, which DFT may not use (12 atoms): 16 s on 4 vCPUs (Intel Xeon).", "Our DFT code, r²SCAN+rVV10 single point, 2 runs (12 atoms): 4 s (16 k-points) and 6 s (25 k-points, spin-polarised) on 4 vCPUs (AMD EPYC).", "Our DFT code, r²SCAN+rVV10 relaxation, 2 runs (12 atoms): 5 s (81 k-points, 2 steps) and 13 s (25 k-points, 7 steps) on 16 vCPUs.", "Our DFT code, r²SCAN+rVV10 single point with band energies, 2 runs (12 atoms, 25 k-points): 9 s (bands at 52 k-points) and 12 s (bands at 40 k-points) on 16 vCPUs (Intel Xeon).", "Our DFT code, r²SCAN+rVV10 single point with band energies (12 atoms, 25 k-points, bands at 15 k-points): 5 s on 4 vCPUs (AMD EPYC).", "Our DFT code, r²SCAN+rVV10+SOC single point with band energies (12 atoms, 16 k-points, bands at 9 k-points): 27 s on 16 vCPUs (Intel Xeon).", "Together these used 20 vCPU-minutes."]}}